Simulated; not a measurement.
{"series": "Al(CH3CH(CH2)CH3)2(CH3O)* (CH3CH(CH2)CH3 is isobutyl, C4H9), on the clean faces of conductors", "what_changes": "the face", "about": "These values are gathered from the members' own records, and the series may have further members that aren't given here. A pair of members is compared in the methods that have both. The methods disagree on it if two put it in opposite orders, each by more than any stated margin, and it's otherwise too close to tell if one is within that margin. Signs are counted likewise. A percentage is null where the mean size is within the margin. Agreement between methods doesn't show that they're right.", "quantities": [{"quantity": "the energy of Al(CH3CH(CH2)CH3)2(CH3O)(g) → Al(CH3CH(CH2)CH3)2(CH3O)*, in eV", "methods_and_checks": ["Plane-wave PAW DFT. rev-vdW-DF2 made the structures and vibrations, from starts that learned potentials proposed, and r²SCAN+rVV10, optB88-vdW and RPBE are single points on those structures. optB88-vdW is close kin to rev-vdW-DF2, so their agreement shows little, and RPBE has no dispersion, so it binds large fragments too weakly. A star marks what is adsorbed. Each fragment is alone in its cell on a clean face, where a film that grows is crowded and rough. Energies are electronic, with no zero-point energy unless they say so. Against 9 binding energies of H, O and small molecules on Ru, Rh and Ir, derived from measurements, the mean absolute error was 0.33 eV (29% of the mean size) in rev-vdW-DF2, 0.49 (43%) in r²SCAN+rVV10, 0.33 (29%) in optB88-vdW and 0.29 (25%) in RPBE. In rev-vdW-DF2, all of them were too strong. RPBE's error is mostly that of NH₃ and two alkanes, which it binds too weakly or not at all. In rev-vdW-DF2, 7 differences between them of over 0.2 eV (0.61 on average) were 25% off, and 100% had the right sign. So rev-vdW-DF2 missed our pass mark (0.2 eV and 25%, with differences under 50% off and 85% right in sign). Trends between faces are barely tested. No measured case had a halogen, a precursor or a large ligand, or was on Mo or a compound. In all 26 whole reactions that were checked against tabulated enthalpies (of metal halides, carbonyls and RuO₄), all four methods put the way from the gaseous precursor to the film too far uphill, by a mean 1.6 to 1.9 eV a molecule (47% to 57% of the mean size). Their spread doesn't show this error, and how it's shared among the steps is unknown."], "members": [{"member": "Al₃Ta(110)", "note": "It is 0.13 eV higher in rev-vdW-DF2 in the lowest pose found with no bond past the usual limit. In DFT 2 of its 5 starts didn't stay whole, and the lowest of those became Al(CH3CH(CH2)CH3)(CH3O)* + CH3CH(CH2)CH3*, so this minimum may be a high and short-lived one, whose energy is no guide to how strongly the face binds it.", "rev-vdW-DF2": -2.35, "r²SCAN+rVV10": -2.55, "optB88-vdW": -2.4, "RPBE": -0.74}, {"member": "D0₂₃-ZrAl₃(110)", "note": "In DFT 3 of its 4 starts didn't stay whole, and the lowest of those became Al(CH3CH(CH2)CH3)(CH3O)* + CH3CH(CH2)CH3*, so this minimum may be a high and short-lived one, whose energy is no guide to how strongly the face binds it.", "rev-vdW-DF2": -2.2, "r²SCAN+rVV10": -2.41, "optB88-vdW": -2.26, "RPBE": -0.64}], "agreement": {"margin": 0.05, "all methods but RPBE": {"on_each_member's_sign": {"agree": 2, "disagree": 0}, "on_each_pair's_order": {"agree": 1, "disagree": 0}}, "all methods": {"on_each_member's_sign": {"agree": 2, "disagree": 0}, "on_each_pair's_order": {"agree": 1, "disagree": 0}}, "r²SCAN+rVV10 against rev-vdW-DF2": {"on_each_member's_sign": {"agree": 2, "disagree": 0}, "on_each_pair's_order": {"agree": 1, "disagree": 0}, "mean_difference": -0.205, "mean_absolute_difference_as_percent_of_the_mean_size": 9.0, "mean_absolute_difference_in_changes_between_members_as_percent_of_their_mean_size": 6.7}, "optB88-vdW against rev-vdW-DF2": {"on_each_member's_sign": {"agree": 2, "disagree": 0}, "on_each_pair's_order": {"agree": 1, "disagree": 0}, "mean_difference": -0.055, "mean_absolute_difference_as_percent_of_the_mean_size": 2.4, "mean_absolute_difference_in_changes_between_members_as_percent_of_their_mean_size": 6.7}, "RPBE against rev-vdW-DF2": {"on_each_member's_sign": {"agree": 2, "disagree": 0}, "on_each_pair's_order": {"agree": 1, "disagree": 0}, "mean_difference": 1.58, "mean_absolute_difference_as_percent_of_the_mean_size": 69.7, "mean_absolute_difference_in_changes_between_members_as_percent_of_their_mean_size": 33.3}}}]}